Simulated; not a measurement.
{"formula": "LaY3", "space_group": "P6_3/mmc", "property": "plasma frequency and Fermi velocity", "method": {"name": "r²SCAN", "program": "The DFT code and BoltzTraP2 26.3.1", "known_error": "In our tests on 28 metals, its plasma frequencies missed the measured ones by 13% in the median and were mostly too high, most of all in the magnets Fe and FeSn, at 1.7 and 2.6 times the measured."}, "notes": ["BoltzTraP2 interpolated the bands from 432 irreducible k-points. The sums over the Fermi surface are at 300 K, without spin–orbit coupling. The plasma frequency is Drude's, unscreened. All electrons are taken to have one mean free path λ, which isn't calculated. Correlations that make electrons heavier are left out.", "These are the figures of the magnetic order that is given, and can change much with that order.", "The remaining notes are on the crystal's structure and ground state.", "r²SCAN can give a metal moments that are too large, or that the real one lacks, and can choose the wrong order."], "caution": "The crystal's structure or ground state is in some doubt; see the notes after the results.", "values": {"plasma_frequency_eV": 2.44, "rms_fermi_velocity_1e5_m_per_s": 3.01, "resistivity_times_mean_free_path_1e-16_ohm_m2": 27.3, "lowest_plasma_frequency_eV": 2.13, "highest_plasma_frequency_eV": 2.95, "resistivity_times_mean_free_path_along_best_axis_1e-16_ohm_m2": 20.0, "resistivity_times_mean_free_path_along_worst_axis_1e-16_ohm_m2": 33.4, "spin_polarisation_of_current_percent": 1}, "structure": {"cell": {"a": 7.411, "c": 5.933}, "sites": [["La", "2c", "1/3", "2/3", 0.25], ["Y", "6h", 0.8368, 0.6736, 0.25]], "relaxed_in": "r²SCAN", "starting_structure": "a calculated one from the Alexandria database"}, "ground_state": {"method": "r²SCAN", "program": "dft", "energy_above_hull_meV_per_atom": 26, "magnetic_order": "ferromagnetic", "kind_of_order_is_decided_in_this_method": false}, "notes_on_the_results": {"notes": ["The plasma frequency is 2.13 eV in the ab plane and 2.95 along c, with a root mean square of 2.44.", "The resistivity times λ is 33.4 × 10⁻¹⁶ Ω m² in the ab plane and 20.0 along c, with a harmonic mean of 27.3.", "The mean plasma frequency is 1.73 eV for the majority spin and 1.71 eV for the minority spin, which add in squares. In these sums the two spins have 0.43 and 0.45 states per eV and atom, with root-mean-square velocities of 3.06 and 2.95 × 10⁵ m/s. With one relaxation time, the current's spin polarisation is 1%, in favour of the majority spin.", "The remaining notes are on the crystal's structure and ground state.", "Learned potentials relaxed some other structures of this formula and put them higher, and DFT didn't calculate them, so one may still be lower.", "The magnetic order is undecided, since the lowest states are too close to rank with confidence."]}, "run_times": {"this_property": ["r²SCAN single point with band energies, 7 runs (8 atoms, 490 k-points, spin-polarised): from 16 s (bands at 40 k-points) to 43 s (bands at 320 k-points) on 16 vCPUs (AMD EPYC), summing to 3.5 min.", "BoltzTraP2, band interpolation and Boltzmann transport, 4 runs (8 atoms): from 5 s (20 bands, 40 irreducible k-points) to 7 s (22 bands, 432 irreducible k-points) on 4 vCPUs (AMD EPYC), summing to 24 s.", "Together these used 57 vCPU-minutes."]}}